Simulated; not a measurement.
{"material": "amorphous Hf₉₀Mg₁₀ oxynitride with 15% N", "family": "amorphous high-κ oxides", "design": {"base": "Hf", "second": "Mg", "second_percent": 10, "third": null, "third_percent": 0, "fourth": null, "fourth_percent": 0, "nitrogen": 15}, "nominal_atomic_percent": {"Hf": 32.52, "Mg": 3.61, "N": 9.58, "O": 54.29}, "method": "One cell of this glass, which learned potentials quenched from the melt and DFT then relaxed. One cell's values scatter about the glass's. Springs kept the hot anions from pairing. So fast a quench leaves more disorder than a real glass has, and the composition may really crystallise or unmix. VASP then calculated the cells in r²SCAN+rVV10 at one k-point, without spin. A cell counts as relaxed if no force is over 0.15 eV/Å. A learned potential proposes how the ions follow a strain or a field, and directions in which it slides are pinned. That can leave one cell's modulus a fifth too high. The moduli are Voigt's averages, an upper bound. Neighbours are counted within 1.32 times the cation's usual distance to its three nearest anions, and their means are over the cations. The mean bond length averages each kind of bond's median. The formation energy is from the elements' crystals and molecules, whose runs had their own cutoff and k-meshes, with no correction. The electrons' responses are plain r²SCAN's. The spectrum is of independent electrons on a finer mesh, with the empty bands raised by HSE06's shift. Tauc's line is fitted where α is 30,000 to 200,000 per cm, and no gap is given where it ends well below the cells' lowest transitions. The index is at 633 nm, from ε∞ in a finite field, with that spectrum's dispersion.", "check_against_measurements": {"summary": "Against measurements on dense films and bulk glasses of oxides and oxynitrides, this method's mean error, and its root-mean-square error in a change, were: density 1% low and 5% (45 cases); Young's modulus 18% low and 21% (29 cases); index 1% high and 3% (34 cases); dielectric constant κ 3% low and 37% (76 cases); Tauc gap 13% low and 23% (31 cases, and 1 with no value). Over amorphous materials of all sorts, they were 1% high and 2% for 50 bond lengths, and 1% high and 13% for 53 coordination numbers. No formation energy or thermal conductivity was compared.", "properties": {"density": {"bar": "met", "least_change_taken_as_resolved": "12%"}, "Young's modulus": {"bar": "missed, with an error in a change of 21% (23% among films), against a bar of 11% and 64% for predicting no change", "least_change_taken_as_resolved": "26%"}, "refractive index": {"bar": "missed, with an error in a change of 4.1% among films, against a bar of 3.5% and 19% for predicting no change", "least_change_taken_as_resolved": "7%"}, "dielectric constant κ": {"bar": "missed, with an error in a change of 37% (45% among films), against a bar of 15% and 90% for predicting no change", "least_change_taken_as_resolved": "57%"}, "Tauc gap": {"bar": "missed, with an error in a change of 23%, against a bar of 9% and 39% for predicting no change", "least_change_taken_as_resolved": "26%"}, "mean bond length": {"bar": "missed, with an error in a change of 2.7% among films, against a bar of 2% and 22% for predicting no change", "least_change_taken_as_resolved": "4%"}, "mean coordination number": {"bar": "missed, with an error in a change of 13% (15% among films), against a bar of 10% and 69% for predicting no change", "least_change_taken_as_resolved": "17%"}}}, "atoms_in_the_cell": {"Hf": 34, "Mg": 3, "N": 10, "O": 56}, "density_g_per_cm3": 9.534, "youngs_modulus_gpa": 160.693, "mean_coordination": 6.27, "mean_bond_length_angstrom": 2.121, "formation_energy_ev_per_atom": -3.351, "static_dielectric_constant": 23.92, "refractive_index": 2.218, "tauc_gap_ev": 4.237, "bulk_modulus_gpa": 146.446, "shear_modulus_gpa": 61.002, "electronic_dielectric_constant": 4.724, "hse06_gap_between_levels_at_gamma_ev": 4.237, "failures": [], "structure_from_the_learned_potential": {"cubic_cell_side_angstrom": 10.798, "positions_angstrom": {"Hf": [[8.518, 10.156, 8.812], [7.877, 0.502, 3.632], [0.438, 6.589, 1.315], [4.829, 2.549, 3.479], [9.589, 4.539, 6.589], [6.259, 5.697, 6.431], [3.232, 6.827, 6.867], [7.118, 1.687, 6.53], [2.063, 0.941, 3.203], [1.512, 9.446, 0.778], [7.732, 3.783, 3.925], [7.788, 6.831, 3.652], [4.35, 5.785, 3.621], [0.348, 6.519, 4.499], [4.527, 3.361, 8.096], [1.956, 3.86, 5.794], [5.007, 9.851, 2.069], [7.668, 3.168, 9.355], [10.154, 9.15, 3.142], [5.763, 9.16, 5.875], [3.322, 1.885, 10.644], [8.787, 6.19, 9.312], [2.939, 0.695, 6.369], [2.19, 3.926, 2.199], [6.136, 5.19, 1.13], [7.996, 9.19, 0.819], [10.237, 1.394, 0.875], [6.013, 7.718, 9.2], [0.233, 9.761, 6.07], [3.306, 5.793, 10.574], [5.047, 10.73, 8.909], [6.484, 1.544, 0.717], [0.767, 4.251, 9.419], [0.596, 7.666, 8.532]], "Mg": [[1.003, 0.336, 9.111], [2.902, 8.823, 4.011], [10.36, 2.295, 4.388]], "N": [[3.964, 5.079, 1.692], [3.008, 3.783, 9.65], [8.192, 5.37, 5.222], [10.656, 6.276, 10.098], [5.655, 2.557, 9.88], [5.235, 6.169, 10.263], [3.364, 2.161, 1.986], [4.263, 5.041, 6.872], [6.146, 0.615, 2.538], [8.13, 8.149, 9.843]], "O": [[10.064, 8.199, 5.023], [6.652, 9.68, 7.911], [9.993, 6.407, 7.494], [9.872, 10.774, 4.541], [8.145, 1.347, 8.232], [7.851, 5.141, 2.462], [0.689, 2.421, 2.365], [3.228, 0.868, 8.815], [8.87, 0.004, 1.841], [1.733, 5.877, 5.822], [1.395, 4.829, 0.589], [6.68, 3.675, 7.426], [3.251, 3.988, 4.075], [8.359, 2.234, 0.232], [10.775, 4.367, 4.904], [1.164, 8.083, 3.309], [0.71, 3.906, 7.413], [4.71, 0.362, 0.237], [7.174, 10.656, 10.403], [2.986, 9.919, 2.231], [2.195, 7.447, 0.738], [5.292, 1.463, 7.285], [6.61, 2.145, 4.561], [5.148, 7.525, 7.228], [6.14, 8.629, 1.025], [1.43, 2.059, 4.869], [2.293, 6.48, 8.713], [6.187, 3.243, 1.974], [0.542, 10.649, 2.262], [1.524, 8.267, 6.788], [1.306, 9.203, 9.602], [7.194, 6.315, 8.028], [9.261, 4.174, 8.602], [3.833, 1.155, 4.488], [6.585, 7.402, 5.218], [5.932, 6.617, 2.661], [1.915, 10.281, 4.871], [8.841, 2.249, 3.13], [7.189, 10.639, 5.506], [1.309, 5.579, 2.975], [9.945, 0.046, 10.129], [9.763, 6.802, 2.878], [4.516, 8.966, 9.494], [5.734, 4.504, 4.387], [0.167, 2.604, 10.195], [3.087, 2.637, 6.871], [10.411, 8.559, 1.104], [8.069, 8.826, 3.018], [1.067, 0.44, 7.173], [9.979, 9.278, 7.749], [1.684, 0.674, 0.193], [8.833, 2.731, 5.784], [7.657, 4.918, 10.489], [3.647, 7.205, 4.814], [4.931, 9.322, 4.018], [4.157, 9.964, 6.832]]}}, "structure_relaxed_by_dft": {"cubic_cell_side_angstrom": 10.773, "positions_angstrom": {"Hf": [[8.497, 10.135, 8.777], [7.843, 0.483, 3.636], [0.437, 6.578, 1.326], [4.834, 2.529, 3.465], [9.572, 4.509, 6.569], [6.237, 5.678, 6.412], [3.21, 6.857, 6.867], [7.081, 1.697, 6.504], [2.068, 0.933, 3.192], [1.493, 9.428, 0.771], [7.728, 3.779, 3.876], [7.769, 6.828, 3.648], [4.327, 5.768, 3.64], [0.345, 6.496, 4.5], [4.492, 3.365, 8.07], [1.97, 3.858, 5.782], [5.009, 9.789, 2.036], [7.645, 3.158, 9.322], [10.133, 9.141, 3.148], [5.739, 9.121, 5.866], [3.324, 1.886, 10.619], [8.757, 6.164, 9.292], [2.94, 0.698, 6.357], [2.174, 3.922, 2.201], [6.106, 5.186, 1.134], [8.037, 9.176, 0.798], [10.206, 1.397, 0.905], [6.007, 7.707, 9.191], [0.24, 9.755, 6.06], [3.287, 5.799, 10.534], [5.021, 10.688, 8.886], [6.476, 1.532, 0.718], [0.748, 4.247, 9.396], [0.566, 7.66, 8.519]], "Mg": [[1.004, 0.359, 9.108], [2.9, 8.809, 3.977], [10.34, 2.269, 4.386]], "N": [[3.958, 5.069, 1.69], [2.991, 3.781, 9.625], [8.191, 5.366, 5.189], [10.635, 6.264, 10.074], [5.618, 2.549, 9.862], [5.222, 6.139, 10.231], [3.368, 2.157, 1.986], [4.23, 5.033, 6.83], [6.114, 0.604, 2.529], [8.135, 8.131, 9.787]], "O": [[10.053, 8.186, 5.017], [6.619, 9.631, 7.903], [9.955, 6.387, 7.471], [9.862, 10.769, 4.539], [8.124, 1.336, 8.192], [7.842, 5.159, 2.428], [0.694, 2.415, 2.377], [3.212, 0.863, 8.799], [8.852, 0.01, 1.847], [1.754, 5.878, 5.789], [1.381, 4.824, 0.593], [6.655, 3.659, 7.395], [3.242, 3.976, 4.058], [8.343, 2.223, 0.211], [10.768, 4.353, 4.885], [1.159, 8.072, 3.274], [0.715, 3.917, 7.388], [4.703, 0.344, 0.248], [7.162, 10.625, 10.37], [2.986, 9.893, 2.212], [2.19, 7.439, 0.736], [5.254, 1.446, 7.259], [6.624, 2.124, 4.531], [5.136, 7.497, 7.22], [6.18, 8.572, 0.989], [1.443, 2.046, 4.871], [2.269, 6.467, 8.695], [6.202, 3.239, 1.977], [0.534, 10.626, 2.249], [1.511, 8.247, 6.771], [1.289, 9.195, 9.573], [7.158, 6.28, 8.028], [9.256, 4.146, 8.585], [3.834, 1.16, 4.494], [6.565, 7.378, 5.211], [5.898, 6.604, 2.683], [1.914, 10.247, 4.856], [8.837, 2.232, 3.095], [7.162, 10.604, 5.512], [1.335, 5.588, 2.977], [9.905, 0.023, 10.133], [9.741, 6.788, 2.881], [4.472, 8.932, 9.474], [5.732, 4.476, 4.383], [0.175, 2.588, 10.179], [3.054, 2.627, 6.885], [10.354, 8.537, 1.101], [8.052, 8.836, 3.036], [1.067, 0.444, 7.169], [9.956, 9.259, 7.725], [1.681, 0.675, 0.212], [8.807, 2.726, 5.757], [7.627, 4.889, 10.457], [3.656, 7.227, 4.82], [4.936, 9.305, 3.991], [4.13, 9.911, 6.813]]}}, "run_times": ["melt and quench on the learned potential PET-MAD-S 1.6 (with VASP's single points, to correct its pressure), 6 runs (102 to 105 atoms): 7,859 to 8,468 s each on 4 vCPUs (AMD EPYC).", "r²SCAN+rVV10 relaxation in VASP, 6 runs (102 to 105 atoms): 538 to 943 s each on 16 vCPUs (AMD EPYC).", "r²SCAN response to a field in VASP, 4 runs (102 to 105 atoms): 1,173 to 2,238 s each on 16 vCPUs (AMD EPYC, Intel Xeon).", "r²SCAN+rVV10 force constants in VASP, 4 runs (102 to 105 atoms): 662 to 1,241 s each on 16 vCPUs (AMD EPYC).", "r²SCAN+rVV10 elastic constants in VASP, 6 runs (102 to 105 atoms): 847 to 1,670 s each on 16 vCPUs (AMD EPYC, Intel Xeon).", "HSE06 levels in VASP, 4 runs (102 to 105 atoms): 222 to 404 s each on 16 vCPUs (AMD EPYC, Intel Xeon).", "r²SCAN optical spectrum in VASP, 4 runs (102 to 105 atoms): 431 to 937 s each on 16 vCPUs (AMD EPYC, Intel Xeon)."]}